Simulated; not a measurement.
{"formula": "Y8C3NS4", "space_group": "R-3m", "property": "relaxed structure and formation energy", "method": {"name": "r²SCAN", "program": "dft", "known_error": "On compounds other than oxides and halides in our tests, it missed measured formation enthalpies by 0.06 eV per atom and volumes by 1.6% on average. Its competing phases and elements may have used any of our builds. Put on one zero, their energies agreed within 0.13 meV per atom in nine of ten, but about one magnetic run in fifty ended in another state."}, "notes": ["A learned potential took the relaxation's first steps, and DFT finished it. No distortion of lower symmetry was looked for, except any that an order of spins or orbitals brings, so the crystal may be unstable against one.", "The hull is built from a list of measured and predicted phases of these elements, in the same method. Most of those were relaxed by a learned potential and then loosely by DFT, which in a few left the potential's cell as it was.", "In our tests the cohesive energies of 22 transition metals missed by 0.4 eV per atom on average, and a compound carries its elements' errors in proportion.", "The states at the Fermi level are averaged over about 0.1 eV.", "A label such as Y1 counts that element's sites, in the structure's order.", "The formation energy is relative to hcp Y (ferromagnetic in r²SCAN, unlike the real metal; the moments lower that metal by about 40 meV per Y atom), graphite, N₂ molecules and orthorhombic S₈.", "Our list of phases has no other structure of this formula, so none was compared."], "structure": {"cell": {"a": 7.39, "c": 18.93}, "sites": [["Y", "6c", 0, 0, 0.2381], ["Y", "18h", 0.1661, 0.8339, 0.0963], ["C", "9d", 0.5, 0, 0.5], ["N", "3b", 0, 0, 0.5], ["S", "3a", 0, 0, 0], ["S", "9e", 0.5, 0, 0]], "relaxed_in": "r²SCAN", "before_relaxation": {"source": "a calculated one from the Alexandria database", "space_group": "R-3m", "cell": {"a": 7.403, "c": 18.997}, "sites": [["Y", "6c", 0, 0, 0.2382], ["Y", "18h", 0.1661, 0.8339, 0.0963], ["C", "9d", 0.5, 0, 0.5], ["N", "3b", 0, 0, 0.5], ["S", "3a", 0, 0, 0], ["S", "9e", 0.5, 0, 0]]}}, "values": {"formation_energy_eV_per_atom": -1.706, "energy_above_hull_meV_per_atom": 0, "cohesive_energy_eV_per_atom": 6.23, "band_gap_eV": 0.0, "states_at_fermi_level_per_eV_per_atom": 0.14, "unenhanced_sommerfeld_coefficient_mJ_per_K2_per_mol_of_atoms": 0.32, "density_g_per_cm3": 4.95, "volume_Å3_per_atom": 18.65, "magnetic_order": "none", "dimensions_of_bonding": 3, "is_polar": false, "nearest_neighbours_Å": {"Y–C": 2.51, "Y–N": 2.52, "Y–S": 2.79}, "neighbours": {"Y1": "3 C at 2.53 Å, 3 S at 2.79 Å and 9 Y (3 at 3.42 and 6 at 3.69 Å) [YC₃S₃ octahedron, angles 83 to 94°]", "Y2": "2 C at 2.51 Å, 1 N at 2.52 Å, 3 S (1 at 2.80 and 2 at 2.81 Å) and 9 Y at 3.42 to 3.71 Å [YC₂NS₃ octahedron, angles 82 to 95°]", "C": "6 Y (4 at 2.51 and 2 at 2.53 Å)", "N": "6 Y at 2.52 Å", "S1": "6 Y at 2.80 Å", "S2": "6 Y (2 at 2.79 and 4 at 2.81 Å)"}, "lowest_mixture_of_other_formulas": [{"formula": "Y2CS", "space_group": "R-3m", "share_of_atoms": 0.5, "formation_energy_eV_per_atom": -1.54, "structure_is_from": "Alexandria"}, {"formula": "Y3CS2", "space_group": "C2/m", "share_of_atoms": 0.375, "formation_energy_eV_per_atom": -1.829, "structure_is_by_analogy": true}, {"formula": "YN", "space_group": "Fm-3m", "share_of_atoms": 0.125, "formation_energy_eV_per_atom": -1.959, "structure_is_from": "the Materials Project"}], "energy_above_that_mixture_meV_per_atom": -5}, "notes_on_the_results": {"notes": ["Through its 3 C and 3 S, Y1 shares edges with 12 Y, and corners with 6 Y (Y–C/S–Y 180°). Through its 2 C, 1 N and 3 S, Y2 shares edges with 12 Y, and corners with 6 Y (Y–C/N/S–Y 180°).", "The relaxed crystal is itself among the listed phases, one from Alexandria.", "No lower state came from starting with parallel spins."]}, "run_times": {"relaxation_and_ground_state": ["The learned potential PET-MAD, first guess at the structure, which DFT may not use (16 atoms): 9 s on 4 vCPUs (Intel Xeon).", "r²SCAN single point, 4 runs (16 atoms): from 9 s (5×5×5 k-mesh, light settings) to 17 s (5×5×5 k-mesh, spin-polarised, light settings) on 4 vCPUs (AMD EPYC), summing to 52 s.", "r²SCAN single point (16 atoms, 9×9×9 k-mesh): 16 s on 16 vCPUs (AMD EPYC).", "r²SCAN relaxation (16 atoms, 5×5×5 k-mesh, 5 steps): 8 s on 16 vCPUs (AMD EPYC).", "r²SCAN single point with band energies (16 atoms, 196 k-points, bands at 101 k-points): 13 s on 16 vCPUs (AMD EPYC).", "Together these used 14 vCPU-minutes."]}}